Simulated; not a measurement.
{"formula": "GeSi", "space_group": "F-43m", "property": "self-trapping of a carrier as a small polaron", "of": {"carrier": "hole"}, "method": {"name": "r²SCAN supercell at one k-point, searched from several distortions in PBEsol, with the carrier's self-interaction avoided by taking its energy from an orbital of the distorted, neutral cell and its forces from a run with a twentieth of it", "program": "VASP 6.6.1, with our DFT code for the permittivities", "known_error": "In 34 cases in oxides and halides, of which only three were free holes, it agreed with measurement on whether a carrier traps itself."}, "notes": ["A starting distortion around a single atom was calculated for Ge and Si."], "caution": "Some of these results are doubtful; see the notes after them.", "values": {"trapping_energy_eV": 0.0}, "structure": {"cell": {"a": 5.545}, "sites": [["Ge", "4a", 0, 0, 0], ["Si", "4c", 0.25, 0.25, 0.25]], "relaxed_in": "r²SCAN", "starting_structure": "a calculated one from the Materials Project"}, "ground_state": {"method": "r²SCAN", "program": "our DFT code", "energy_above_hull_meV_per_atom": 13, "magnetic_order": "none"}, "notes_on_the_results": {"notes": ["The supercell has 54 atoms, and its images lie 11.8 Å apart. In that cell, at one mean-value k-point, away from Γ, VASP relaxed two starting distortions with PBEsol, in which none bound the hole, and then the likeliest of them with r²SCAN. In r²SCAN, at that k-point, the undistorted cell's highest filled orbital is 62% on Ge and 38% on Si, counting only what lies within spheres about the atoms.", "No self-trapped hole was found. From the likeliest starting structure it spread too far to count as localised in both functionals, even when the forces that it exerts on the atoms were artificially increased. So the trapping energy is given as 0. A large polaron, wider than the cell, isn't ruled out.", "Another form of this crystal is 5 meV per atom lower, so this one may be unstable to a distortion that this supercell can't hold.", "The remaining notes are on the crystal's structure and ground state.", "At its size, the gap in r²SCAN is typically 20 to 40% too narrow, by our tests, and can be under half the real one."]}, "run_times": {"this_property": ["Our DFT code, r²SCAN single point (2 atoms, 6×6×6 k-mesh): 2 s on 4 vCPUs (AMD EPYC 9R05).", "Our DFT code, r²SCAN DFPT Γ-point phonons, permittivity and Born charges with their ground state (2 atoms, 7×7×7 k-mesh, 10×10×10 k-mesh for the density and further k-points of its own for the field's response): 12 s on 4 vCPUs (Intel Xeon 6975P-C)."]}}